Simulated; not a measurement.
{"formula": "Ca2ZrSnO6", "space_group": "R3", "property": "large polarons", "method": {"name": "r²SCAN, by Fröhlich's model and Feynman's solution of it, from the band masses, the Born charges and the vibrations at Γ", "program": "dft", "known_error": "In our tests on six simple semiconductors and halides, the electrons' coupling lay within 20% of the value that follows from measurements in five (listed by Devreese, arXiv:cond-mat/0004497) and was half of it in CuCl (whose measured phonon we took from memory), and holes, edges of d or f bands and compounds of Pb, Bi or Po weren't tested."}, "notes": ["Spin–orbit coupling is left out. Where an edge is made of the levels of Sn, other than s levels, it can change that carrier's mass severalfold, and the other values change with the mass.", "Masses are in electron masses, at the polar phonons' energy from each band edge, and α is the Fröhlich coupling. The model leaves out short-range forces, which can trap a carrier whatever its α.", "Here k is in the reciprocal vectors of the cell that is given.", "The remaining notes are on the crystal's structure and ground state.", "The gap in r²SCAN is typically 20 to 30% too narrow, by our tests."], "caution": "Some of these results are doubtful; see the notes after them.", "structure": {"cell": {"a": 5.631, "c": 14.148}, "sites": [["Ca", "3a", 0, 0, 0], ["Ca", "3a", 0, 0, 0.4991], ["Zr", "3a", 0, 0, 0.2274], ["Sn", "3a", 0, 0, 0.7259], ["O", "9b", 0.0771, 0.344, 0.799], ["O", "9b", 0.0805, 0.732, 0.3002]], "relaxed_in": "r²SCAN", "starting_structure": "a calculated one from the Alexandria database"}, "values": {"electron_frohlich_coupling": 2.39, "electron_polaron_binding_meV": 181, "electron_polaron_mass_m_e": 1.3, "hole_frohlich_coupling": null, "hole_polaron_binding_meV": null, "hole_polaron_mass_m_e": null, "mean_longitudinal_polar_phonon_meV": 73}, "ground_state": {"method": "r²SCAN", "program": "dft", "energy_above_hull_meV_per_atom": 21, "magnetic_order": "none"}, "notes_on_the_results": {"notes": ["ε∞ is 3.96 and ε₀ is 17.5, and 1/ε∞ − 1/ε₀, as a mean over directions, is 0.195. The longitudinal polar modes that screen most lie between 53 and 91 meV.", "Electrons, at the zone-boundary point k = (0, 0.5, 1): the conductivity mass is 0.78, and α uses ⟨√m⟩² = 0.79. Summed over the polar modes, α is 2.39, and with a mean phonon of 73 meV the length √(ħ/2mω) is 8.1 Å. The polaron is bound by 181 meV, and its mass is 1.3.", "Holes, at a point near k = (0.36, −0.31, 0.67): the conductivity mass is 3.8, and α uses ⟨√m⟩² = 4.7. Summed over the polar modes, α is 5.85, and with a mean phonon of 73 meV the length √(ħ/2mω) is 3.3 Å. The polaron is bound by 478 meV, and its mass is 44. With the band's anisotropy, the coupling is taken to add to the polaron's mass as α = 6.72 would in a round band. By direction and band, the masses run from about 2.3 to 9.2 or more, so one mass stands for them only roughly. The polaron's binding and mass are unsure, since so strongly coupled a carrier may well trap itself and hop, which a large polaron's model doesn't describe. None of these numbers for the holes counts as a value, since in r²SCAN another valley at the zone-boundary point k = (0.5, 0, 0.5), or a flat stretch of the band, lies within 0.05 eV of their edge, and the model leaves that out.", "The remaining notes are on the crystal's structure and ground state.", "The crystal lies 21 meV per atom above another structure of this formula, one from our own calculations in space group P2_1/c."]}, "run_times": {"this_property": ["r²SCAN DFPT Γ-point phonons, permittivity and Born charges with their ground state (10 atoms, 4×4×4 k-mesh, further k-points of its own for the field's response): 14 s on 16 vCPUs (AMD EPYC).", "r²SCAN single point with band energies, 2 runs (10 atoms, 4×4×4 k-mesh): 12 s (bands at 189 k-points) and 13 s (bands at 393 k-points) on 16 vCPUs (AMD EPYC).", "r²SCAN single point with band energies, 4 runs (10 atoms, 4×4×4 k-mesh): from 6 s (bands at 3 k-points) to 9 s (bands at 28 k-points) on 4 vCPUs (AMD EPYC), summing to 31 s.", "Together these used 12 vCPU-minutes."]}}